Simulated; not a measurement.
{"property": "core-level binding energies and their shifts (XPS)", "surface": "bare anatase TiO₂(101)", "species": "Hhfac (hexafluoroacetylacetone (enol)), adsorbed whole. 1 of its O is bonded to 1 Ti of the surface; 1 of its C is bonded to 1 O of the surface; 1 of its F is bonded to 1 Ti of the surface.", "structure_from": "r²SCAN+rVV10 in our DFT code relaxed it, after a search with a learned potential. It's the lowest structure found in which the adsorbate stays whole, but the search also met a lower product of a reaction. In that functional it lies at -1.21 eV from the clean slab and the free adsorbate.", "series": ["Core levels after adsorption of the β-diketones on bare anatase TiO₂(101), changing the end groups", "Core levels after adsorption of Hhfac on bare oxides, changing the oxide"], "slab": "The slab was cut from the bulk crystal, with 4 corrugated layers, of which the lowest is held. Its back is bare and relaxed. Here its cell has 98 O, 48 Ti, 5 C, 6 F and 2 H in all, on 1.16 nm², which makes 0.86 of the added species per nm².", "definition": "A binding energy is the energy that takes one electron out of that atom's core shell, with the other electrons relaxed and the nuclei held, as in the main line of an X-ray photoelectron spectrum (XPS). It counts from the clean face's vacuum level, with the substrate's own lines held where they are on the clean face, as spectra are aligned in practice. A measured spectrum counts from the sample's Fermi level, and so lies several eV lower, so it's the distances between the lines here, the substrate's included, that compare with one. A shift is this line less the other, so that a positive one is a higher binding energy. Its initial-state part is the change in the depth of the shell's Kohn–Sham level without a hole, and its final-state part is the rest, which is negative where the hole is better screened. Satellites, multiplets and vibrations are left out.", "method": "Plane-wave PAW DFT in VASP 6.6.1, in r²SCAN, HSE06 and PBEsol, all on that one structure, with a cutoff of 450 eV, real-space projectors, Gaussian smearing of 0.05 eV, the Γ point, and the Coulomb kernel cut off across the vacuum. The PAW files are O, Ti_sv, C, F and H. Each energy is the difference of two self-consistent total energies, with and without the hole (ΔSCF). The hole is spherical and has no spin, and the rest of the core is frozen. The runs have no spin. The electron leaves the slab. Our own classical correction turns the thin slab, with a hole in every cell, into a thick solid with one hole. It treats the hole as a charge in a layered dielectric (after Komsa and Pasquarello, Phys. Rev. Lett. 110, 095505, 2013), whose permittivity is the slab's own answer to a field in r²SCAN. With a hole the bands' fillings are held, with few or no empty bands, so VASP's warnings of too few bands and of their order are expected. The energy is minimised until a step gains under 3 meV, or for at most 16 steps (twice, if those still gain over 30), in PBEsol from the ground state's orbitals, and then in each other functional from the last one's. That aims at the state which grows out of the ground state, though where the hole pulls an empty level down, electrons can drift into it. Charges are Bader's, from critic2, and count the hole's own. They're only a rough guide to a shift, since a hole makes its atom's basin swell, and the border between two atoms of one element moves easily. So a species' gain of Bader electrons overstates what the hole draws from the slab, most of all where its atom is bonded to the surface. A bond here is a distance within about 0.4 Å of the sum of two covalent radii.", "scale": "The calculation gives only differences, so each functional is made to match one measured line of each element, which no shift depends on: F 1s at 694.31 eV in HF gas (as given by Beach, 1985); O 1s at 539.9 eV in H2O gas (as given by Ozaki et al., 2016); C 1s at 290.84 eV in CH4 gas (as given by Wang and Chong, 2025); Ti 2p3/2 at 453.8 eV from the Fermi level in titanium (as given by the X-Ray Data Booklet), with HSE06 made to match r²SCAN on TiCl4 gas instead. ", "known_errors": "Our lab check was on OH, water and small molecules on oxides, half of them on TiO₂. r²SCAN missed 14 measured shifts between two lines of one element in one sample by 0.30 eV on average, or 11% of their mean size (HSE06 by 0.31 eV and PBEsol by 0.29 eV), and by 1.1 at most, and had the right sign in 14 of the 14 of 0.2 eV or more. It missed 4 distances between lines of unlike elements by 0.34 eV on average, or 0.16% (HSE06 by 0.26 eV and PBEsol by 0.53 eV), and by 0.5 at most. That met our own marks. It had no case like this one, with such a species on this sort of substrate, so these values' errors may be larger. A transition metal's own line in a compound is less sure: r²SCAN missed 6 measured shifts of Ti, Cr, Fe and Co between gases by 0.45 eV on average, or 18% (HSE06 by 0.30 eV). The scale of Ti is set in a metallic crystal, and carries over to other materials less well. On such scales r²SCAN's binding energies of gases were off from measurements by -0.1 to +0.1 eV for Sn, -1.2 to -0.3 eV for Ti, -1.1 to -0.3 eV for Cr, +0.3 to +0.4 eV for Fe and +0.2 to +0.9 eV for Co (at most 0.3%), and no other element was tested. A distance between such a line and another element's has that error too, and shifts between like compounds should be surer. On the molecules by which we chose the PAW files, r²SCAN's shifts differed on average from those of all-electron PySCF, whose whole core relaxes, by 0.03 eV for F (3%; 8 molecules; 0.01 eV in the final-state part alone), 0.03 eV for O (2%; 8 molecules; 0.05 eV in the final-state part alone), 0.05 eV for C (1%; 10 molecules; 0.03 eV in the final-state part alone) and 0.09 eV for Ti (3%; 3 molecules; 0.10 eV in the final-state part alone). In tests on a few insulators and semiconductors, a line moved by 0.03 eV on average and 0.16 at most with the holes twice as far apart, at the same coverage (21 holes, in PBEsol); by 0.03 eV on average and 0.10 at most with a thicker slab (9 holes, in PBEsol); by 0.01 eV on average and 0.08 at most with a finer k-mesh (15 holes, in PBEsol); by 0.03 eV on average and 0.13 at most with a cutoff of 600 eV and exact projectors (9 holes, in r²SCAN). Between our thin slabs of one compound, the distance of the substrate's own lines from each other varies by up to about 0.4 eV (0.7 in SrTiO₃). No shift of a surface species from a free molecule was checked against measurements, and such a one also has the error of the face's vacuum level. The lines are for this coverage, and include the field of the species in the other cells. In three PBEsol tests outside metals, a quarter of the coverage moved a line by 0.14 to 0.37 eV, or 14 to 27% of the species' change to the vacuum level. A line also depends on its structure: bonds 0.02 Å shorter moved one molecule's Hf 4f by 0.22 eV.", "substrate": {"about": "Its own lines are of a hole on one atom near the clean slab's middle, which is only 6 Å under its outermost atoms, moved by their initial-state shifts to the mean of that element's atoms there.", "binding_energy_eV": {"Ti 2p3/2": {"r²SCAN": 463.4, "HSE06": 463.7, "PBEsol": 462.98}, "O 1s": {"r²SCAN": 535.58, "HSE06": 535.64, "PBEsol": 535.67}}, "electronic_permittivity_in_the_slab's_middle_in_r²SCAN": 5.4, "change_of_the_vacuum_level_from_the_clean_face's_in_r²SCAN_eV": 0.06}, "lines": [{"line": "F 1s", "atom": "F1", "which_is": "F in Hhfac, bonded to C, and to Ti of the surface", "atoms_like_it_with_itself": 1, "bond_lengths_ang": {"C": [1.39], "surface Ti": [2.49]}, "height_over_the_clean_face's_outermost_heavy_atom_ang": 1.4, "binding_energy_eV": {"r²SCAN": 692.88, "HSE06": 692.93, "PBEsol": 692.77}, "shifts": [{"from": "free Hhfac's F bonded to C (the one at 694.41 eV in r²SCAN, 1.32 Å from its heavy neighbour)", "eV": {"r²SCAN": -1.52, "HSE06": -1.54, "PBEsol": -1.59}, "initial-state_part_in_r²SCAN_eV": 0.13, "final-state_part_in_r²SCAN_eV": -1.65}], "in_r²SCAN": {"bader_charge_without_and_with_the_hole_e": [-0.67, 0.04], "species'_gain_of_bader_electrons_with_the_hole": 0.13, "correction_for_the_hole's_images_already_included_eV": 3.54}}, {"line": "O 1s", "atom": "O2", "which_is": "O in Hhfac, bonded to C, and to Ti of the surface", "atoms_like_it_with_itself": 1, "bond_lengths_ang": {"C": [1.33], "surface Ti": [1.93]}, "hydrogen_bonds": ["accepted from O, 2.21 Å from the H"], "height_over_the_clean_face's_outermost_heavy_atom_ang": 1.1, "binding_energy_eV": {"r²SCAN": 536.91, "HSE06": 536.91, "PBEsol": 536.95}, "shifts": [{"from": "the substrate's own line", "eV": {"r²SCAN": 1.33, "HSE06": 1.26, "PBEsol": 1.28}, "initial-state_part_in_r²SCAN_eV": 0.33, "final-state_part_in_r²SCAN_eV": 1.0}, {"from": "free Hhfac's O bonded to C", "eV": {"r²SCAN": -2.0, "HSE06": -2.01, "PBEsol": -1.99}, "initial-state_part_in_r²SCAN_eV": -0.36, "final-state_part_in_r²SCAN_eV": -1.64}], "in_r²SCAN": {"bader_charge_without_and_with_the_hole_e": [-1.17, -0.71], "species'_gain_of_bader_electrons_with_the_hole": 0.3, "correction_for_the_hole's_images_already_included_eV": 3.4}}, {"line": "C 1s", "atom": "C3", "which_is": "C in Hhfac, bonded to O and 2 C, and to O of the surface", "atoms_like_it_with_itself": 1, "bond_lengths_ang": {"O": [1.39], "C": [1.5, 1.54], "surface O": [1.42]}, "height_over_the_clean_face's_outermost_heavy_atom_ang": 1.6, "binding_energy_eV": {"r²SCAN": 293.98, "HSE06": 294.19, "PBEsol": 293.87}, "shifts": [{"from": "free Hhfac's C bonded to O and 2 C (the one at 294.33 eV in r²SCAN, 1.31, 1.36 and 1.52 Å from its heavy neighbours)", "eV": {"r²SCAN": -0.35, "HSE06": -0.3, "PBEsol": -0.39}, "initial-state_part_in_r²SCAN_eV": 0.75, "final-state_part_in_r²SCAN_eV": -1.1}], "in_r²SCAN": {"bader_charge_without_and_with_the_hole_e": [1.14, -0.01], "species'_gain_of_bader_electrons_with_the_hole": 0.62, "correction_for_the_hole's_images_already_included_eV": 3.48}}, {"line": "F 1s", "atom": "F4", "which_is": "F in Hhfac, bonded to C", "atoms_like_it_with_itself": 5, "bond_lengths_ang": {"C": [1.33]}, "height_over_the_clean_face's_outermost_heavy_atom_ang": 3.3, "binding_energy_eV": {"r²SCAN": 693.67, "HSE06": 693.72, "PBEsol": 693.59}, "shifts": [{"from": "free Hhfac's F bonded to C (the mean of 5 such atoms, at 694.50 eV in r²SCAN, which lie from 694.42 to 694.63)", "eV": {"r²SCAN": -0.84, "HSE06": -0.83, "PBEsol": -0.87}, "initial-state_part_in_r²SCAN_eV": 0.17, "final-state_part_in_r²SCAN_eV": -1.01}], "in_r²SCAN": {"bader_charge_without_and_with_the_hole_e": [-0.65, 0.08], "species'_gain_of_bader_electrons_with_the_hole": 0.19, "range_of_the_like_atoms'_initial-state_shifts_from_this_one_eV": [-0.29, 0.24], "correction_for_the_hole's_images_already_included_eV": 3.73}}, {"line": "O 1s", "atom": "O5", "which_is": "O in Hhfac, bonded to H and C", "atoms_like_it_with_itself": 1, "bond_lengths_ang": {"H": [0.97], "C": [1.39]}, "hydrogen_bonds": ["donated to O, 2.21 Å from the H"], "height_over_the_clean_face's_outermost_heavy_atom_ang": 2.0, "binding_energy_eV": {"r²SCAN": 538.31, "HSE06": 538.35, "PBEsol": 538.26}, "shifts": [{"from": "the substrate's own line", "eV": {"r²SCAN": 2.72, "HSE06": 2.7, "PBEsol": 2.59}, "initial-state_part_in_r²SCAN_eV": 0.52, "final-state_part_in_r²SCAN_eV": 2.2}, {"from": "free Hhfac's O bonded to H and C", "eV": {"r²SCAN": -2.13, "HSE06": -2.07, "PBEsol": -2.14}, "initial-state_part_in_r²SCAN_eV": -1.17, "final-state_part_in_r²SCAN_eV": -0.96}], "in_r²SCAN": {"bader_charge_without_and_with_the_hole_e": [-1.19, -0.74], "species'_gain_of_bader_electrons_with_the_hole": 0.24, "correction_for_the_hole's_images_already_included_eV": 3.54}}, {"line": "C 1s", "atom": "C6", "which_is": "C in Hhfac, bonded to O and 2 C", "atoms_like_it_with_itself": 1, "bond_lengths_ang": {"O": [1.33], "C": [1.34, 1.51]}, "height_over_the_clean_face's_outermost_heavy_atom_ang": 1.9, "binding_energy_eV": {"r²SCAN": 291.96, "HSE06": 292.12, "PBEsol": 291.9}, "shifts": [{"from": "free Hhfac's C bonded to O and 2 C (the one at 294.47 eV in r²SCAN, 1.23, 1.43 and 1.54 Å from its heavy neighbours)", "eV": {"r²SCAN": -2.5, "HSE06": -2.61, "PBEsol": -2.46}, "initial-state_part_in_r²SCAN_eV": -1.02, "final-state_part_in_r²SCAN_eV": -1.48}], "in_r²SCAN": {"bader_charge_without_and_with_the_hole_e": [0.51, -0.51], "species'_gain_of_bader_electrons_with_the_hole": 0.25, "correction_for_the_hole's_images_already_included_eV": 3.54}}, {"line": "C 1s", "atom": "C7", "which_is": "C in Hhfac, bonded to 3 F and C", "atoms_like_it_with_itself": 2, "bond_lengths_ang": {"F": [1.32, 1.33, 1.39], "C": [1.51]}, "height_over_the_clean_face's_outermost_heavy_atom_ang": 2.4, "binding_energy_eV": {"r²SCAN": 297.57, "HSE06": 297.88, "PBEsol": 297.31}, "shifts": [{"from": "free Hhfac's C bonded to 3 F and C (the one at 298.76 eV in r²SCAN, 1.32, 1.34, 1.35 and 1.54 Å from its heavy neighbours)", "eV": {"r²SCAN": -1.19, "HSE06": -1.16, "PBEsol": -1.24}, "initial-state_part_in_r²SCAN_eV": 0.1, "final-state_part_in_r²SCAN_eV": -1.29}], "in_r²SCAN": {"bader_charge_without_and_with_the_hole_e": [1.8, 0.84], "species'_gain_of_bader_electrons_with_the_hole": 0.2, "range_of_the_like_atoms'_initial-state_shifts_from_this_one_eV": [0.0, 0.22], "correction_for_the_hole's_images_already_included_eV": 3.62}}, {"line": "C 1s", "atom": "C8", "which_is": "C in Hhfac, bonded to H and 2 C", "atoms_like_it_with_itself": 1, "bond_lengths_ang": {"H": [1.08], "C": [1.34, 1.5]}, "height_over_the_clean_face's_outermost_heavy_atom_ang": 2.2, "binding_energy_eV": {"r²SCAN": 289.77, "HSE06": 289.86, "PBEsol": 289.79}, "shifts": [{"from": "free Hhfac's C bonded to H and 2 C", "eV": {"r²SCAN": -2.02, "HSE06": -1.97, "PBEsol": -2.02}, "initial-state_part_in_r²SCAN_eV": -0.38, "final-state_part_in_r²SCAN_eV": -1.64}], "in_r²SCAN": {"bader_charge_without_and_with_the_hole_e": [0.19, -1.19], "species'_gain_of_bader_electrons_with_the_hole": 0.26, "correction_for_the_hole's_images_already_included_eV": 3.54}}, {"line": "Ti 2p3/2", "atom": "Ti9", "which_is": "surface Ti bonded to 5 O, and to O of the species", "atoms_like_it_with_itself": 1, "bond_lengths_ang": {"O": [1.91, 1.92, 1.95, 1.97, 2.12], "species O": [1.93]}, "height_over_the_clean_face's_outermost_heavy_atom_ang": -0.7, "doubt": "Its energy was slow to settle, probably as electrons drifted into a level that the hole pulls down. So every functional's value may include some or all of that transfer, and a measured line may be split, or lie higher. ", "binding_energy_eV": {"r²SCAN": 463.36, "HSE06": 463.65, "PBEsol": 462.94}, "shifts": [{"from": "the substrate's own line", "eV": {"r²SCAN": -0.04, "HSE06": -0.04, "PBEsol": -0.05}, "initial-state_part_in_r²SCAN_eV": 0.0, "final-state_part_in_r²SCAN_eV": -0.04}], "in_r²SCAN": {"bader_charge_without_and_with_the_hole_e": [2.32, 2.09], "correction_for_the_hole's_images_already_included_eV": 3.23}}, {"line": "O 1s", "atom": "O10", "which_is": "surface O bonded to 2 Ti, and to C of the species", "atoms_like_it_with_itself": 1, "bond_lengths_ang": {"Ti": [2.01, 2.12], "species C": [1.42]}, "height_over_the_clean_face's_outermost_heavy_atom_ang": 0.2, "binding_energy_eV": {"r²SCAN": 536.96, "HSE06": 537.04, "PBEsol": 536.98}, "shifts": [{"from": "the substrate's own line", "eV": {"r²SCAN": 1.37, "HSE06": 1.4, "PBEsol": 1.31}, "initial-state_part_in_r²SCAN_eV": 0.56, "final-state_part_in_r²SCAN_eV": 0.81}], "in_r²SCAN": {"bader_charge_without_and_with_the_hole_e": [-1.18, -0.73], "correction_for_the_hole's_images_already_included_eV": 3.3}}, {"line": "Ti 2p3/2", "atom": "Ti11", "which_is": "surface Ti bonded to 5 O, and to F of the species", "atoms_like_it_with_itself": 1, "bond_lengths_ang": {"O": [1.79, 1.82, 1.92, 1.97, 2.07], "species F": [2.49]}, "height_over_the_clean_face's_outermost_heavy_atom_ang": -0.8, "doubt": "Its energy was slow to settle, probably as electrons drifted into a level that the hole pulls down. So every functional's value may include some or all of that transfer, and a measured line may be split, or lie higher. ", "binding_energy_eV": {"r²SCAN": 463.19, "HSE06": 463.47, "PBEsol": 462.8}, "shifts": [{"from": "the substrate's own line", "eV": {"r²SCAN": -0.21, "HSE06": -0.23, "PBEsol": -0.19}, "initial-state_part_in_r²SCAN_eV": -0.41, "final-state_part_in_r²SCAN_eV": 0.2}], "in_r²SCAN": {"bader_charge_without_and_with_the_hole_e": [2.28, 2.07], "correction_for_the_hole's_images_already_included_eV": 3.13}}], "agreement_of_the_functionals": {"shifts_whose_sign_they_agree_on": 12, "shifts_whose_sign_they_disagree_on": 0, "other_shifts_within_0.1_eV_of_zero_in_one_or_more": 1, "their_mean_span": "0.07 eV, or 5% of the shifts' mean size"}, "clean_face's_top_atoms'_binding_energies_in_r²SCAN_eV": ["O bonded to 2 Ti, 0.0 Å deep: 535.58", "Ti bonded to 5 O, 0.9 Å deep: 463.26", "O bonded to 3 Ti, 0.6 Å deep: 535.92", "Ti bonded to 6 O, 1.4 Å deep: 463.46", "O bonded to 3 Ti, 1.4 Å deep: 535.66", "O bonded to 3 Ti, 2.4 Å deep: 536.18"], "structure": {"about": "In Å, with z along the outward normal. The atoms with lines are numbered, and the rest of the species and the slab's nearest atoms follow.", "cell_ang": [[11.325, 0.0, 0.0], [0.0, 10.247, 0.0], [0.0, 0.0, 27.0]], "atoms": ["F1 0.00 0.00 0.00", "O2 3.02 0.35 -0.25", "C3 3.43 2.97 0.19", "F4 3.44 4.59 1.92", "O5 4.66 2.52 0.66", "C6 2.13 0.98 0.51", "C7 0.96 0.15 1.00", "C8 2.25 2.27 0.81", "Ti9 3.35 0.88 -2.08", "O10 3.36 2.81 -1.22", "Ti11 -0.45 1.04 -2.22", "C 3.42 4.46 0.60", "F 2.29 5.07 0.16", "F 4.49 5.12 0.12", "F 0.33 0.73 2.01", "F 1.32 -1.07 1.35", "H 1.54 2.80 1.43", "H 4.63 1.55 0.66", "O -0.54 2.00 -3.73", "O -0.41 2.65 -1.36", "O 3.36 -0.87 -2.85", "O 3.37 2.06 -3.60", "O 1.41 0.59 -2.29", "O 5.27 0.52 -2.01", "O -2.33 0.50 -1.99", "Ti 3.34 3.88 -2.92", "O -0.46 -0.93 -2.83", "O 3.34 -4.51 -2.23", "Ti 5.24 -4.08 -2.25", "Ti 1.44 -4.05 -2.27", "O 5.24 4.22 -2.79", "Ti -0.43 3.81 -2.78", "O 1.45 4.21 -2.79", "Ti 5.26 -1.31 -2.82", "Ti 1.41 -1.28 -2.88", "Ti -2.33 -1.33 -2.80", "O 1.47 -2.43 -1.44", "O 5.22 -2.46 -1.40", "O 7.13 2.64 -1.38", "O 7.13 -4.59 -2.01", "O -0.44 -4.59 -2.01"]}, "run_times": ["the ground state of a slab in VASP, in PBEsol and then r²SCAN and then HSE06, with its answer to a field (159 atoms): 4,054 s on 16 vCPUs (Intel Xeon).", "a core hole of a slab in VASP, in PBEsol and then r²SCAN and then HSE06, 11 runs (159 atoms): 2,175 to 3,904 s each on 16 vCPUs (AMD EPYC, Intel Xeon)."]}